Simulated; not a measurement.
{"material": "P6/mmm NbAu₂(10-11) on P6₃/mmc TaS₂(0001)", "family": "joints between two conductors", "design": {"substrate": "TaS2", "film": "NbAu2", "fit": 1}, "method": "One abrupt interface between two stoichiometric slabs in vacuum, at 0 K, with the film strained to the substrate. Indices are on the axes of each space group's standard setting. Each crystal was relaxed beforehand in r²SCAN+rVV10 in VASP. The learned potential PET-MAD ranked its faces and endings, and with D3 chose the arrangement, and but for magnetic metals and some other magnets set the film's thinning and inner displacements and each slab's far face, which DFT holds as they are. r²SCAN+rVV10 in our DFT code (PAW, 480 eV, dipole correction) relaxed up to 6 Å on each side of the interface, and the same atoms of each slab alone, for up to three pairs of endings. The values are those of the pair with the highest work of separation less the cost of its two cuts, which is the potential's less what the bare slabs gain in DFT.", "check_against_measurements": {"summary": "The works were compared with published values for 30 pairs. The 6 pairs of solid elements, whose values rest on estimated surface energies, were 0.27 J/m² off (root mean square), but the 24 of a metal on a carbide, nitride or boride, mostly measured as liquid drops and then raised by 28% (the median by which the solid metals' calculated surface energies exceed their liquids' measured surface tensions), were 1.3 J/m² too high on average, and their differences hardly beat predicting none (1.15 against 1.26 J/m²). The work functions of 41 faces, nearly all of elements, were 0.31 eV off, and 0.11 eV too low on average. Works between other compounds, and the distance, are unchecked. About a fifth of the library was added after this comparison: most of its magnets, ordered alloys and semimetals, every crystal of over 24 atoms, and those with Pr, Nd or a noble gas.", "properties": {"work of separation": {"bar": "missed, with an error in a change of 1.18 J/m², against a bar of 0.45 and 1.44 for predicting no change", "least_change_taken_as_resolved": "1.45 J/m²"}, "contact potential": {"bar": "missed, with an error in a change of 0.41 eV, against a bar of 0.30 and 0.82 for predicting no change", "least_change_taken_as_resolved": "0.45 eV"}}}, "warnings": ["Nothing tests how far the two crystals would react in time, or whether this interface could be grown. Other faces, endings or oxygen contents can give very different values."], "substrate": {"formula": "TaS2", "space_group": "P6_3/mmc", "lattice_lengths_A": [3.322, 3.322, 12.152], "face": "(0001)", "cells_in_the_ending": 1, "outer_planes_before_relaxing": "S, Ta at 1.6 Å", "on_the_relaxed_bare_face": "each element's outermost atom lies at a depth of 0.0 Å for S and 1.6 Å for Ta", "bare_work_function_eV": 6.13}, "film": {"formula": "NbAu2", "space_group": "P6/mmm", "lattice_lengths_A": [4.65, 4.65, 2.733], "face": "(10-11)", "cells_in_the_ending": 1, "outer_planes_before_relaxing": "Au, Nb at 0.4 Å, Au at 0.8 Å, Au at 2.3 Å", "on_the_relaxed_bare_face": "each element's outermost atom lies at a depth of 0.0 Å for Au and 0.5 Å for Nb", "note": "The lattice lengths are the unstrained crystal's, and the bare levels the strained film's.", "bare_work_function_eV": 4.76}, "fit": "5 cells of NbAu₂(10-11) on 12 of TaS₂(0001), with [1-10-1] along [5-4-10], in 114.7 Å² and 162 atoms; the film is strained by +3.7% and −2.3% in the plane and +0.1% along its normal", "values": {"work_of_separation_J_per_m2": 1.4, "shortest_distance_across_A": 2.36, "contact_potential_eV": -1.36}, "standard_errors": {}, "definitions": {"work_of_separation_J_per_m2": "The energy to part the interface into two relaxed slabs, with the film still strained.", "shortest_distance_across_A": "The shortest distance between an atom of the substrate and one of the film.", "contact_potential_eV": "The film's work function less the substrate's, on the bare faces that join."}, "search": ["the learned potential PET-MAD, with D3's dispersion, relaxed 32 placings, and has a work of separation of 1.71 J/m² for this one", "TaS₂ ends, before relaxing and in one cell of its face, in S, Ta at 1.6 Å", "NbAu₂ ends, before relaxing and in one cell of its face, in Au, Nb at 0.4 Å, Au at 0.8 Å, Au at 2.3 Å"], "other_endings": [], "bonding": "shortest distance across 2.36 Å (Au–S, the film's atom first); contacts within 1.17 times their covalent radii and 0.7 Å of both atoms' shortest: Au–S 6.1 per nm² at 2.36–2.82 Å, Nb–S 7.8 per nm² at 2.56–2.92 Å", "structure": {"cell_A": [[-1.661, 8.631, 0.0], [-13.288, 0.0, 0.0], [0.0, 0.0, 38.4]], "symbols": "S Ta S S Ta S S Ta S S Ta S S Ta S S Ta S S Ta S S Ta S S Ta S S Ta S S Ta S S Ta S S Ta S S Ta S S Ta S S Ta S S Ta S S Ta S S Ta S S Ta S S Ta S S Ta S S Ta S S Ta S Au Nb Au Au Nb Au Au Nb Au Au Nb Au Au Nb Au Au Nb Au Au Nb Au Au Nb Au Au Nb Au Au Nb Au Au Nb Au Au Nb Au Au Nb Au Au Nb Au Au Nb Au Au Nb Au Au Nb Au Au Nb Au Au Nb Au Au Nb Au Au Nb Au Au Nb Au Au Nb Au Au Nb Au Au Nb Au Au Nb Au Au Nb Au Au Nb Au Au Nb Au Au Nb Au", "substrate_atoms": 72, "positions_from_the_learned_potential_A": [[-9.97, 1.92, 7.62], [-9.97, 0.01, 9.18], [-9.97, 1.93, 10.73], [-8.28, 0.95, 13.68], [-11.64, 8.63, 15.18], [-8.4, 0.98, 16.78], [-11.63, 4.8, 7.62], [-11.63, 2.88, 9.18], [-11.63, 4.81, 10.73], [-9.95, 3.82, 13.62], [-11.66, 2.89, 15.15], [-9.99, 3.85, 16.61], [-13.29, 7.68, 7.62], [-13.29, 5.76, 9.18], [-13.29, 7.68, 10.73], [-11.64, 6.72, 13.61], [-13.3, 5.76, 15.18], [-11.59, 6.69, 16.66], [-6.65, 1.92, 7.62], [-6.65, 0.01, 9.18], [-6.65, 1.93, 10.73], [-5.01, 0.97, 13.68], [-6.65, 0.01, 15.27], [-4.95, 1.0, 16.81], [-8.31, 4.8, 7.62], [-8.31, 2.88, 9.18], [-8.31, 4.81, 10.73], [-6.63, 3.88, 13.69], [-8.27, 2.87, 15.18], [-6.61, 3.78, 16.83], [-9.97, 7.68, 7.62], [-9.97, 5.76, 9.18], [-9.97, 7.68, 10.73], [-8.24, 6.74, 13.71], [-9.95, 5.77, 15.11], [-8.35, 6.66, 16.83], [-3.33, 1.92, 7.62], [-3.32, 0.01, 9.18], [-3.32, 1.93, 10.73], [-1.65, 0.98, 13.68], [-3.32, 0.05, 15.19], [-1.67, 0.89, 16.81], [-4.99, 4.8, 7.62], [-4.99, 2.88, 9.18], [-4.98, 4.81, 10.73], [-3.32, 3.83, 13.68], [-4.99, 2.88, 15.21], [-3.37, 3.84, 16.78], [-6.65, 7.68, 7.62], [-6.65, 5.76, 9.18], [-6.65, 7.68, 10.73], [-4.98, 6.72, 13.7], [-6.6, 5.76, 15.28], [-4.83, 6.81, 16.77], [-13.29, 1.92, 7.62], [-0.0, 0.01, 9.18], [-13.29, 1.93, 10.73], [-11.63, 0.96, 13.64], [-13.25, 0.04, 15.21], [-11.56, 1.04, 16.79], [-1.67, 4.8, 7.62], [-1.66, 2.88, 9.18], [-1.66, 4.81, 10.73], [-13.33, 3.85, 13.67], [-1.66, 2.87, 15.24], [-13.27, 3.87, 16.81], [-3.33, 7.68, 7.62], [-3.32, 5.76, 9.18], [-3.32, 7.68, 10.73], [-1.66, 6.75, 13.67], [-3.3, 5.75, 15.19], [-1.67, 6.75, 16.78], [-1.63, 6.08, 30.78], [-0.38, 0.52, 30.24], [-10.82, 0.03, 30.28], [-13.87, 7.19, 28.49], [-12.6, 1.62, 28.2], [-3.04, 8.13, 27.83], [-12.83, 8.32, 26.24], [-1.56, 6.23, 25.9], [-0.28, 0.68, 25.53], [-10.11, 0.79, 24.01], [-13.81, 7.33, 23.65], [-12.51, 1.78, 23.26], [-0.69, 0.14, 21.72], [-12.72, 8.5, 21.26], [-1.49, 6.28, 21.11], [-12.97, 1.42, 19.46], [-13.27, 4.49, 19.28], [-13.81, 7.5, 18.93], [-11.6, 2.62, 30.78], [-12.01, 5.7, 30.24], [-9.16, 5.21, 30.28], [-10.55, 3.74, 28.49], [-10.94, 6.8, 28.2], [-13.0, 4.68, 27.83], [-9.5, 4.86, 26.24], [-11.53, 2.78, 25.9], [-11.91, 5.86, 25.53], [-8.44, 5.97, 24.01], [-10.49, 3.87, 23.67], [-10.84, 6.99, 23.33], [-12.3, 5.44, 21.73], [-9.45, 5.04, 21.43], [-11.45, 2.93, 21.04], [-11.21, 6.75, 19.22], [-10.11, 1.06, 19.01], [-10.34, 4.14, 18.93], [-6.61, 4.35, 30.78], [-7.03, 7.42, 30.24], [-4.18, 6.93, 30.28], [-5.57, 5.47, 28.49], [-5.96, 8.52, 28.2], [-8.02, 6.41, 27.83], [-4.52, 6.59, 26.24], [-6.55, 4.51, 25.9], [-6.93, 7.59, 25.53], [-3.46, 7.7, 24.01], [-5.5, 5.62, 23.68], [-4.18, 0.1, 23.29], [-7.39, 7.2, 21.79], [-4.44, 6.8, 21.28], [-6.45, 4.73, 21.17], [-6.28, 8.32, 19.45], [-5.05, 2.77, 18.68], [-5.62, 5.7, 18.86], [-9.93, 7.8, 30.78], [-8.69, 2.24, 30.24], [-5.84, 1.76, 30.28], [-7.23, 0.29, 28.49], [-7.62, 3.34, 28.2], [-9.68, 1.23, 27.83], [-6.18, 1.41, 26.24], [-9.87, 7.96, 25.9], [-8.59, 2.41, 25.53], [-5.12, 2.52, 24.01], [-7.15, 0.48, 23.6], [-7.54, 3.5, 23.28], [-9.04, 1.94, 21.69], [-6.05, 1.63, 21.28], [-9.83, 8.08, 21.08], [-7.86, 3.24, 19.48], [-8.35, 6.28, 19.34], [-7.12, 0.69, 18.94], [-3.29, 0.9, 30.78], [-3.71, 3.97, 30.24], [-0.85, 3.48, 30.28], [-2.25, 2.01, 28.49], [-2.63, 5.07, 28.2], [-4.7, 2.96, 27.83], [-1.2, 3.14, 26.24], [-3.23, 1.06, 25.9], [-3.6, 4.13, 25.53], [-13.43, 4.24, 24.01], [-2.18, 2.15, 23.67], [-2.58, 5.21, 23.29], [-4.05, 3.61, 21.68], [-1.09, 3.3, 21.35], [-3.08, 1.16, 21.02], [-3.06, 4.95, 19.43], [-3.44, 7.78, 18.98], [-2.07, 2.47, 18.87]], "relaxed_positions_A": [[-9.97, 1.92, 7.62], [-9.97, 0.01, 9.18], [-9.97, 1.93, 10.73], [-8.24, 0.95, 13.67], [-11.59, 8.6, 15.15], [-8.36, 0.98, 16.74], [-11.63, 4.8, 7.62], [-11.63, 2.88, 9.18], [-11.63, 4.81, 10.73], [-9.92, 3.83, 13.62], [-11.63, 2.88, 15.12], [-9.97, 3.85, 16.6], [-13.29, 7.68, 7.62], [-13.29, 5.76, 9.18], [-13.29, 7.68, 10.73], [-11.6, 6.71, 13.6], [-13.26, 5.78, 15.17], [-11.56, 6.69, 16.69], [-6.65, 1.92, 7.62], [-6.65, 0.01, 9.18], [-6.65, 1.93, 10.73], [-4.99, 0.98, 13.68], [-6.61, -0.01, 15.26], [-4.93, 1.0, 16.82], [-8.31, 4.8, 7.62], [-8.31, 2.88, 9.18], [-8.31, 4.81, 10.73], [-6.59, 3.89, 13.71], [-8.24, 2.87, 15.17], [-6.6, 3.75, 16.84], [-9.97, 7.68, 7.62], [-9.97, 5.76, 9.18], [-9.97, 7.68, 10.73], [-8.19, 6.73, 13.71], [-9.93, 5.77, 15.12], [-8.33, 6.65, 16.82], [-3.33, 1.92, 7.62], [-3.32, 0.01, 9.18], [-3.32, 1.93, 10.73], [-1.64, 0.98, 13.67], [-3.32, 0.07, 15.2], [-1.62, 0.91, 16.78], [-4.99, 4.8, 7.62], [-4.99, 2.88, 9.18], [-4.98, 4.81, 10.73], [-3.29, 3.84, 13.66], [-4.94, 2.89, 15.21], [-3.33, 3.86, 16.78], [-6.65, 7.68, 7.62], [-6.65, 5.76, 9.18], [-6.65, 7.68, 10.73], [-4.96, 6.73, 13.72], [-6.56, 5.77, 15.3], [-4.8, 6.82, 16.78], [-13.29, 1.92, 7.62], [-0.0, 0.01, 9.18], [-13.29, 1.93, 10.73], [-11.58, 0.97, 13.62], [-13.22, 0.05, 15.18], [-11.52, 1.03, 16.76], [-1.67, 4.8, 7.62], [-1.66, 2.88, 9.18], [-1.66, 4.81, 10.73], [-13.31, 3.86, 13.66], [-1.65, 2.87, 15.22], [-13.26, 3.87, 16.78], [-3.33, 7.68, 7.62], [-3.32, 5.76, 9.18], [-3.32, 7.68, 10.73], [-1.64, 6.75, 13.66], [-3.27, 5.74, 15.19], [-1.62, 6.79, 16.74], [-1.65, 6.1, 30.8], [-0.41, 0.54, 30.26], [-10.84, 0.05, 30.3], [-13.89, 7.22, 28.51], [-12.62, 1.64, 28.22], [-3.06, 8.16, 27.85], [-12.85, 8.34, 26.26], [-1.59, 6.26, 25.92], [-0.3, 0.71, 25.55], [-10.13, 0.82, 24.02], [-13.85, 7.32, 23.71], [-12.54, 1.81, 23.27], [-0.73, 0.16, 21.75], [-12.77, 8.5, 21.28], [-1.53, 6.31, 21.08], [-12.98, 1.42, 19.49], [-13.32, 4.42, 19.28], [-13.87, 7.5, 18.9], [-11.62, 2.65, 30.8], [-12.03, 5.72, 30.26], [-9.18, 5.23, 30.3], [-10.57, 3.76, 28.51], [-10.96, 6.82, 28.22], [-13.02, 4.71, 27.85], [-9.53, 4.89, 26.26], [-11.55, 2.81, 25.92], [-11.93, 5.89, 25.55], [-8.47, 6.0, 24.02], [-10.53, 3.88, 23.71], [-10.88, 7.0, 23.31], [-12.36, 5.44, 21.74], [-9.47, 5.07, 21.4], [-11.47, 2.96, 21.05], [-11.33, 6.65, 19.3], [-10.16, 1.01, 19.05], [-10.34, 4.11, 18.92], [-6.63, 4.38, 30.8], [-7.05, 7.45, 30.26], [-4.2, 6.96, 30.3], [-5.59, 5.49, 28.51], [-5.98, 8.55, 28.22], [-8.04, 6.43, 27.85], [-4.54, 6.61, 26.26], [-6.57, 4.53, 25.92], [-6.95, 7.61, 25.55], [-3.48, 7.72, 24.02], [-5.54, 5.61, 23.73], [-4.21, 0.12, 23.3], [-7.43, 7.22, 21.81], [-4.47, 6.79, 21.33], [-6.49, 4.77, 21.16], [-6.32, 8.33, 19.48], [-5.09, 2.73, 18.75], [-5.59, 5.71, 18.87], [-9.96, 7.83, 30.8], [-8.71, 2.27, 30.26], [-5.86, 1.78, 30.3], [-7.25, 0.31, 28.51], [-7.64, 3.37, 28.22], [-9.7, 1.25, 27.85], [-6.2, 1.44, 26.26], [-9.89, 7.98, 25.92], [-8.61, 2.43, 25.55], [-5.14, 2.54, 24.02], [-7.2, 0.46, 23.69], [-7.57, 3.52, 23.28], [-9.07, 1.93, 21.72], [-6.1, 1.62, 21.29], [-9.87, 8.09, 21.05], [-7.89, 3.22, 19.53], [-8.38, 6.29, 19.36], [-7.17, 0.69, 18.9], [-3.31, 0.92, 30.8], [-3.73, 3.99, 30.26], [-0.88, 3.51, 30.3], [-2.27, 2.04, 28.51], [-2.66, 5.09, 28.22], [-4.72, 2.98, 27.85], [-1.22, 3.16, 26.26], [-3.25, 1.08, 25.92], [-3.63, 4.16, 25.55], [-13.45, 4.27, 24.02], [-2.22, 2.16, 23.72], [-2.6, 5.24, 23.29], [-4.1, 3.63, 21.71], [-1.13, 3.3, 21.37], [-3.12, 1.19, 21.04], [-3.06, 4.88, 19.44], [-3.5, 7.78, 19.07], [-2.11, 2.39, 18.85]], "largest_force_eV_per_A": 0.051}, "run_times": ["structure search with the learned potential PET-MAD and D3 (162 atoms): 217 s on 16 vCPUs (AMD EPYC).", "r²SCAN+rVV10 relaxation of a slab in our DFT code, 3 runs (72 to 162 atoms): 56 to 489 s each on 16 vCPUs (AMD EPYC).", "r²SCAN+rVV10 single point of a slab in our DFT code (162 atoms): 312 s on 60 vCPUs (Intel Xeon).", "r²SCAN+rVV10 single point of a slab in our DFT code, 2 runs (72 to 90 atoms): 63 to 153 s each on 16 vCPUs (AMD EPYC)."]}